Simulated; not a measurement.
{"formula": "CaSc4Cu5", "space_group": "P4/mmm", "property": "optical response and colour of a metal", "method": {"name": "r²SCAN", "program": "dft", "known_error": "In our tests on 21 metals, its reflectance near 633 nm missed the measured one by 4 percentage points in the median, but by 19 to 28 in copper, TiN and AuAl₂, and in an earlier test by 38 in VN."}, "notes": ["The spectrum is that of independent particles, without local fields or spin–orbit coupling. The free electrons' damping isn't calculated, but taken as 0.1 eV. The transitions between bands are smeared by 0.1 eV, and their lifetimes, which would smooth peaks and dips, are left out.", "A reflectance is a flat surface's at normal incidence, and the colour is that of its mirror reflection in daylight. They and ε are means over polarisations. The film is free-standing and has that mean ε, and the sunlight is AM1.5G. The sphere is far smaller than the wavelength, and a value for a range is a mean over photon energy. The dip is the lowest clear local minimum from 390 to 750 nm, and its place is only rough.", "r²SCAN puts the filled d bands of Cu too high, so any transitions from them begin too low, in a true metal by some tenths of an eV.", "The lowest plasmon is taken as the first energy at which ε₁ rises through zero with an ε₂ under 2, or under 5 if that zero is sharp. The strongest peak of energy loss can lie far higher. Over 8 eV ε₁ often grazes zero, so the plasmon can be many eV wide, and another zero could have counted. Its energy hasn't been tested against measurement."], "structure": {"cell": {"a": 3.286, "c": 16.51}, "sites": [["Ca", "1a", 0, 0, 0], ["Sc", "2g", 0, 0, 0.2099], ["Sc", "2g", 0, 0, 0.4031], ["Cu", "1d", 0.5, 0.5, 0.5], ["Cu", "2h", 0.5, 0.5, 0.1243], ["Cu", "2h", 0.5, 0.5, 0.3055]], "relaxed_in": "r²SCAN", "starting_structure": "a calculated one from the Alexandria database"}, "values": {"unscreened_plasma_energy_of_free_electrons_eV": 4.49, "least_unscreened_plasma_energy_over_polarisations_eV": 3.14, "polarisation_of_plasmon_and_onset": "across c", "lowest_plasmon_eV": 12.48, "interband_onset_eV": null, "reflectance_percent": {"450 nm": 31, "550 nm": 43, "633 nm": 52, "650 nm": 52}, "permittivity_at_633_nm": {"ε1": -4.1, "ε2": 7.9}, "dip_in_reflectance": {"wavelength_nm": 480, "reflectance_percent": 29}, "interband_ε2": {"0.5 eV": 119, "0.75 eV": 34, "1 eV": 13, "1.25 eV": 7.1, "1.5 eV": 6.5, "2 eV": 7.4, "3 eV": 7.2, "5 eV": 7.3}, "plasmonic_quality_−ε1/ε2_at_633_nm": 0.51, "colour_CIELAB": {"L*": 71, "a*": 7, "b*": 16, "C*": 17}, "sunlight_absorbed_by_an_opaque_piece_percent": 38, "daylight_through_a_10_nm_film_percent": 53, "width_of_hyperbolic_range_eV": 0.0, "absorption_of_a_small_sphere_in_water_um2_per_um3": {"400 to 700 nm": 29, "700 to 1350 nm": 8.4}, "mean_interband_ε2_from_800_to_2500_nm": 25}, "ground_state": {"method": "r²SCAN", "program": "dft", "energy_above_hull_meV_per_atom": 26, "magnetic_order": "none"}, "notes_on_the_results": {"notes": ["The free electrons' plasma energy is 4.49 eV (5.0 across c and 3.1 along c). The plasmon is given for light polarised across c, where the crystal conducts best. That polarisation's ε₁ first rises through zero at 2.45 eV, but with an ε₂ of 5.7 that is too damped to count as a plasmon. The lowest zero that is sharp, or has little loss, is the plasmon at 12.48 eV.", "Up to 8 eV, the mean ε₂ of the transitions between bands has local peaks of 9.3 at 3.7 eV and 8.9 at 5.5 eV. For light polarised across c, the ε₂ of the transitions between bands is already over 1 at 0.3 eV, the lowest energy that is looked at, so no onset is given. A clear window, in which it stays under 1 just above the plasmon, is looked for only where the plasmon lies under 5 eV.", "At 633 nm, depending on the polarisation, it reflects 50% across c and 56% along c, a contrast of 7 points by the unrounded values.", "Between 0.5 and 5 eV, a small sphere of it in water absorbs with its most prominent peak at 2.28 eV, where its cross-section for each volume is 38 μm² per μm³ and ε is −1.9 + 5.3i. By 5 eV that cross-section has risen further, to 50. The sphere's plasmon needs ε₁ near −3.5 and a small ε₂.", "From 4.37 eV to 4.82 eV, ε₁ is negative for one polarisation and positive for another, and that is the widest of several such stretches. But to count as hyperbolic it has to be larger in size than ε₂ in both, and no such range is 0.05 eV wide. Within that stretch it comes nearest at 4.64 eV, where ε is 1.2 + 7.1i across c and −1.0 + 6.9i along c."]}, "run_times": {"this_property": ["r²SCAN single point with independent-particle optics (10 atoms, 507 k-points, 157 bands, k·p interpolation between the k-points): 2.2 min on 4 vCPUs (AMD EPYC)."]}}